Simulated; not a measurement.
{"formula": "ZnTa2O6", "space_group": "P4_2/mnm", "property": "vacancy", "of": {"defect": "O vacancy", "site": ["O", "4f", 0.3109, 0.3109, 0], "charge": 0}, "method": {"name": "r²SCAN supercell, relaxed in a fixed cell", "program": "dft", "known_error": "In 25 pure metals the vacancy's energy was 0.3 eV from the measured one on average and up to 1.1 eV off, and O's in twelve oxides 0.8 eV and up to 1.9; no alloy or metallic compound was checked, and of magnetic compounds only two oxides, whose O vacancies were 0.3 and 0.9 eV too high."}, "notes": ["It is in a supercell of 90 atoms that repeats every 10.3 Å.", "In the compound the chemical potential of O is at most its element's, and wherever it is lower, the vacancy costs less by as much.", "Only the neutral defect was calculated, though in a crystal with a gap a charged one may cost less.", "An element's sites are numbered in the order in which the structure lists them.", "The values leave out spin–orbit coupling.", "The remaining notes are on the crystal's structure and ground state.", "In a wide-gap oxide of Ti, V, Nb, Ta, Mo or W, the gap in r²SCAN is typically 0 to 15% below the measured edge of absorption, by our tests."], "structure": {"cell": {"a": 4.739, "c": 9.188}, "sites": [["Zn", "2a", 0, 0, 0], ["Ta", "4e", 0, 0, 0.332], ["O", "4f", 0.3109, 0.3109, 0], ["O", "8j", 0.2957, 0.2957, 0.323]], "relaxed_in": "r²SCAN", "starting_structure": "a calculated one from the Materials Cloud three-dimensional crystals database, as copied in the data set Massive Atomic Diversity"}, "values": {"formation_energy_with_its_atom_put_in_its_element_eV": 5.68, "the_same_with_no_atom_moved_eV": 6.67, "element_as": "O₂ molecules", "change_of_net_moment_muB": 0.0}, "ground_state": {"method": "r²SCAN", "program": "dft", "energy_above_hull_meV_per_atom": 7, "magnetic_order": "none"}, "notes_on_the_results": {"notes": ["Of the sites that DFT relaxed, the cheapest is O1.", "Relaxing moves the nearest atoms: 2 Ta by 0.15 Å outwards; 1 Zn by 1.00 Å inwards. The distances that shorten by 0.4 Å or more, to under 3.6 Å, are 2 Ta–Zn from 3.69 to 2.89 Å, 1 Zn–Zn from 4.74 to 3.58 Å, 1 O–Zn from 3.58 to 2.80 Å, 2 O–Zn from 4.22 to 3.11 Å, 2 O–Zn from 3.57 to 3.14 Å and 1 O–Zn from 4.62 to 3.38 Å.", "The crystal's gap in r²SCAN is 3.45 eV, and the vacancy leaves 2.0 electrons in it, about 1.3 eV above the valence band.", "A learned potential (PET-OMat) gave DFT its first guesses, and found no other low minimum by pushing the atoms around this vacancy. DFT also started from the undistorted crystal, and that gave the form that counts. Also relaxed: O2, 0.22 eV higher (its largest move is Zn's 0.89 Å, its shortest new contact is O–Zn at 2.86 Å and its highest filled level lies about 1.6 eV above the valence band); O1 from its first guess, 1.47 eV higher (its largest move is O's 0.64 Å and its highest filled level lies about 3.4 eV above the valence band).", "The remaining notes are on the crystal's structure and ground state.", "The crystal lies 7 meV per atom above another structure of this formula, a measured one (COD 2002311) in space group Pbcn."]}, "run_times": {"this_property": ["The learned potential PET-OMat, relaxations of a supercell with a vacancy (89 atoms, 2 defect positions): 67 s on 16 vCPUs (Intel Xeon).", "r²SCAN relaxation in a fixed cell, 5 runs (8 k-points): from 36 s (89 atoms, 7 steps) to 2.0 min (89 atoms, 13 steps) on 16 vCPUs (AMD EPYC), summing to 6.5 min.", "r²SCAN single point, 11 runs (89 atoms): from 27 s (8 k-points) to 1.9 min (8 k-points, spin-polarised) on 16 vCPUs (AMD EPYC), summing to 12 min.", "r²SCAN single point, 2 runs (18 atoms): 12 s (40 k-points) and 18 s (90 k-points) on 4 vCPUs (AMD EPYC).", "Together these used 5.2 vCPU-hours.", "Its runs, timed or not, include those on the perfect crystal, but not any shared ones behind its element's energy."]}}